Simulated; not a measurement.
{"formula": "KAg2FeV2O8", "space_group": "P-3", "property": "Bader charges", "method": {"name": "r²SCAN+U (U = 2.5 eV on Fe and 1 eV on V), with Bader's analysis of the density", "program": "our DFT code", "known_error": "In our tests on over 100 crystals, our DFT code's and VASP's mean charges of an element differed by 0.01 e in the median, and by about 0.3 e at most, in perchlorates, where our DFT code's match a calculation with all the electrons."}, "notes": ["Sites are numbered by element in the order of the structure's list, and are given only where an element's atoms differ by 0.05 e or more.", "A Bader charge is not an oxidation state: in a salt it's usually smaller, and in an alloy it also counts how the atoms share the space.", "Our own script averages the atoms' charges, and gives any maximum of the density on a bond between two like atoms of a non-metal or metalloid to those atoms.", "The remaining notes are on the crystal's structure and ground state.", "In our tests on oxides, the gap in r²SCAN with a U missed measured ones by 0.5 eV on average, and was about as often too wide as too narrow.", "r²SCAN+U can choose the wrong magnetic order, or give one to a crystal that really has none."], "structure": {"cell": {"a": 5.471, "c": 7.291}, "sites": [["K", "1a", 0, 0, 0], ["Ag", "2d", "1/3", "2/3", 0.2806], ["Fe", "1b", 0, 0, 0.5], ["V", "2d", "1/3", "2/3", 0.7365], ["O", "2d", "1/3", "2/3", 0.9629], ["O", "6g", 0.0824, 0.3308, 0.6614]], "relaxed_in": "r²SCAN+U (U = 2.5 eV on Fe and 1 eV on V)", "starting_structure": "a calculated one from the Materials Project"}, "values": {"mean_charges_e": {"K": 0.88, "Ag": 0.7, "Fe": 2.02, "V": 2.25, "O": -1.1}, "charges_of_unlike_sites_e": {"O1": -1.0, "O2": -1.13}, "mean_basin_volumes_Å3": {"K": 19.0, "Ag": 18.5, "Fe": 7.5, "V": 7.3, "O": 13.9}}, "ground_state": {"method": "r²SCAN+U", "program": "our DFT code", "energy_above_hull_meV_per_atom": 0, "magnetic_order": "antiferromagnetic"}, "run_times": {"this_property": ["Our DFT code, r²SCAN+U single point with Bader charges (28 atoms, 96 k-points, spin-polarised): 54 s on 16 vCPUs (AMD EPYC)."]}}